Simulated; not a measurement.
{"formula": "HoRh2", "space_group": "Fd-3m", "property": "relaxed structure and ground state", "method": {"name": "vdW-DF-cx", "program": "VASP 6.6.1", "in_general": "The crystal is relaxed with density functional theory in VASP, a plane-wave PAW code, using vdW-DF-cx, a nonlocal van der Waals functional, with spin. DFT starts from a learned potential's guess (PET-MAD or PET-OMat) where that lies near the starting structure, and from the starting structure too where the guess goes far. A few collinear magnetic orders are tried wherever a moment survives, and the relaxation keeps the starting symmetry unless such an order lowers it. All this is at 0 K, for perfectly ordered crystals, without zero-point energy, spin–orbit coupling or a Hubbard U. VASP gives the energies, forces and stresses, and our own optimiser moves the atoms and the cell, with the stress corrected for the finite cutoff.", "caveats": ["Holding 4f in the core can leave false steps in formation energy against La and Lu, which keep it in the valence. We haven't measured them in vdW-DF-cx. A frozen 4f shell overstates the lanthanides' contraction. In our r²SCAN tests against measured cells, insulators' volumes were typically 2% too large with Pr or Nd and 1 to 2% too small with Dy to Tm, against 0.5% too large with Y, La or Lu.", "Our PAW files hold the 4f electrons of Ho in the core, as those of a trivalent ion, so its 4f moments and levels are left out unless a method treats that shell by name."]}, "notes": ["Ho is calculated as trivalent, with its 4f electrons held in the core, so their moment and levels are left out.", "Holding 4f in the core can leave false steps in formation energy against La and Lu, which keep it in the valence. We haven't measured them in vdW-DF-cx. A frozen 4f shell overstates the lanthanides' contraction. In our r²SCAN tests against measured cells, insulators' volumes were typically 2% too large with Pr or Nd and 1 to 2% too small with Dy to Tm, against 0.5% too large with Y, La or Lu."], "structure": {"origin_choice": 2, "cell": {"a": 7.423}, "sites": [["Ho", "8a", 0.125, 0.125, 0.125], ["Rh", "16d", 0.5, 0.5, 0.5]], "relaxed_in": "vdW-DF-cx", "starting_structure": "a measured one from the Crystallography Open Database", "before_relaxation": {"space_group": "Fd-3m", "origin_choice": 2, "cell": {"a": 7.425}, "sites": [["Ho", "8a", 0.125, 0.125, 0.125], ["Rh", "16d", 0.5, 0.5, 0.5]]}}, "values": {"volume_Å3_per_atom": 17.04, "density_g_per_cm3": 12.04, "formation_energy_eV_per_atom": -0.763, "band_gap_eV": 0.0, "magnetic_order_without_4f_moments": "none"}, "measured": ["Measured at an unlisted temperature: a = 7.425 Å (Loebich and Raub, Journal of the Less-Common Metals 46, 1, 1976; COD 1522391). The relaxed volume is 0.1% smaller."], "notes_on_the_results": {"notes": ["Relaxed HoRh₂: space group Fd-3m, 6 atoms in the primitive cell, 17.04 Å³ per atom, 12.04 g/cm³", "Neighbours: Ho has 12 Rh at 3.08 Å and 4 Ho at 3.21 Å. Rh has 6 Rh at 2.62 Å and 6 Ho at 3.08 Å [icosahedron].", "Formation energy: −0.763 eV per atom, from hcp Ho (space group P6_3/mmc) and fcc Rh (space group Fm-3m).", "Magnetism: no moments. No lower state came from starting with parallel spins. Ho's 4f moment is left out, since its 4f electrons are held in the core.", "Band gap (vdW-DF-cx): none, so it is a metal. The density of states at the Fermi level, averaged over about 0.1 eV, is 0.49 per eV per atom."]}, "run_times": {"this_calculation": ["VASP, vdW-DF-cx single point, 4 runs (6 atoms): from 31 s (4×4×4 k-mesh, spin-polarised, light settings) to 53 s (6×6×6 k-mesh, spin-polarised, light settings) on 16 vCPUs (AMD EPYC), summing to 2.6 min.", "The learned potential PET-OMat, finite-difference Hessian to precondition DFT's relaxation (6 atoms): 7 s on 4 vCPUs (Intel Xeon).", "VASP, vdW-DF-cx relaxation (6 atoms, 6×6×6 k-mesh, 3 steps): 99 s on 16 vCPUs (AMD EPYC).", "VASP, vdW-DF-cx single point with band energies (6 atoms, 432 k-points, bands at 45 k-points): 61 s on 16 vCPUs (AMD EPYC).", "Together these used 84 vCPU-minutes."]}}